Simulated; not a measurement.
{"series": "A molecule parts over two of the surface's atoms (the proton's relay: none; the surface: hydroxylated wurtzite ZnO(0001), with 5.6 bridging OH per nm²; the atoms to which its halves are drawn: Zn and OH)", "what_changes": "the etchant", "about": "These values are gathered from the members' own records, and the series may have further members that aren't given here. A pair of members is compared in the methods that have both. The methods disagree on it if two put it in opposite orders, each by more than any stated margin, and it's otherwise too close to tell if one is within that margin. Signs are counted likewise. A percentage is null where the mean size is within the margin. Agreement between methods doesn't show that they're right.", "quantities": [{"quantity": "the largest rise on the whole way from the reactants to the products, any desorption included, in eV", "methods_and_checks": ["Plane-wave PAW DFT on slabs in VASP 6.6.1, with no zero-point terms. A learned potential proposed the structures, r²SCAN+rVV10 converged them, and any other method is a single point on those. This sort of step hasn't been checked against measurements. Where 17 saddles from the same search were set against experiments, mostly for small molecules on silicon and metals, r²SCAN+rVV10's energy from the gas was off by 0.38 eV on average (70% of their mean size), and too low in 16. These checks, and any counts of repeated searches, are from calculations in our DFT code, another code. The quickest 26 of 28 steps that were searched afresh in both codes had the same sort of outcome, though in one a search found only a part of the path. Their r²SCAN+rVV10 barriers and other energies differed by a mean 0.018 eV (under 2%), and by at most 0.05 eV but for two reaction energies (0.13 and 0.28 eV), whose searches probably found different products. The other 2 weren't compared. RPBE has no dispersion term, so can put a state that dispersion binds, as it does a large adsorbed molecule, far too high. The methods' agreement is therefore also counted without it."], "members": [{"member": "HBr", "note": "No saddle was found. Its own record lists a doubt. In r²SCAN+rVV10 its surface after the step lies 0.20 eV above the lowest product found, so a better way to the gas may need up to that much less.", "r²SCAN+rVV10": 1.18, "HSE06-D3(BJ)": 1.09, "rev-vdW-DF2": 1.04, "RPBE": 0.61}, {"member": "HI", "note": "No saddle was found. Its own record lists a doubt. In r²SCAN+rVV10 its surface after the step lies 0.20 eV above the lowest product found, so a better way to the gas may need up to that much less.", "r²SCAN+rVV10": 1.16, "HSE06-D3(BJ)": 1.1, "rev-vdW-DF2": 1.02, "RPBE": 0.59}], "agreement": {"margin": 0.03, "all methods but RPBE": {"on_each_member's_sign": {"agree": 2, "disagree": 0}, "on_each_pair's_order": {"agree": 0, "disagree": 0, "too_close_to_tell": 1}}, "all methods": {"on_each_member's_sign": {"agree": 2, "disagree": 0}, "on_each_pair's_order": {"agree": 0, "disagree": 0, "too_close_to_tell": 1}}, "HSE06-D3(BJ) against r²SCAN+rVV10": {"on_each_member's_sign": {"agree": 2, "disagree": 0}, "on_each_pair's_order": {"agree": 0, "disagree": 0, "too_close_to_tell": 1}, "mean_difference": -0.075, "mean_absolute_difference_as_percent_of_the_mean_size": 6.4, "mean_absolute_difference_in_changes_between_members_as_percent_of_their_mean_size": null}, "rev-vdW-DF2 against r²SCAN+rVV10": {"on_each_member's_sign": {"agree": 2, "disagree": 0}, "on_each_pair's_order": {"agree": 0, "disagree": 0, "too_close_to_tell": 1}, "mean_difference": -0.14, "mean_absolute_difference_as_percent_of_the_mean_size": 12.0, "mean_absolute_difference_in_changes_between_members_as_percent_of_their_mean_size": null}, "RPBE against r²SCAN+rVV10": {"on_each_member's_sign": {"agree": 2, "disagree": 0}, "on_each_pair's_order": {"agree": 0, "disagree": 0, "too_close_to_tell": 1}, "mean_difference": -0.57, "mean_absolute_difference_as_percent_of_the_mean_size": 48.7, "mean_absolute_difference_in_changes_between_members_as_percent_of_their_mean_size": null}}}, {"quantity": "the reaction energy, in eV", "methods_and_checks": ["Plane-wave PAW DFT on slabs in VASP 6.6.1, with no zero-point terms. A learned potential proposed the structures, r²SCAN+rVV10 converged them, and any other method is a single point on those. This sort of step hasn't been checked against measurements. Where 17 saddles from the same search were set against experiments, mostly for small molecules on silicon and metals, r²SCAN+rVV10's energy from the gas was off by 0.38 eV on average (70% of their mean size), and too low in 16. These checks, and any counts of repeated searches, are from calculations in our DFT code, another code. The quickest 26 of 28 steps that were searched afresh in both codes had the same sort of outcome, though in one a search found only a part of the path. Their r²SCAN+rVV10 barriers and other energies differed by a mean 0.018 eV (under 2%), and by at most 0.05 eV but for two reaction energies (0.13 and 0.28 eV), whose searches probably found different products. The other 2 weren't compared. RPBE has no dispersion term, so can put a state that dispersion binds, as it does a large adsorbed molecule, far too high. The methods' agreement is therefore also counted without it."], "members": [{"member": "HBr", "note": "Its own record lists a doubt. It's to the lowest product found, which is at another bond or site than the path. The path's own is -1.22 eV in r²SCAN+rVV10.", "r²SCAN+rVV10": -1.43, "HSE06-D3(BJ)": -1.66, "rev-vdW-DF2": -1.38, "RPBE": -1.37}, {"member": "HI", "note": "Its own record lists a doubt. It's to the lowest product found, which is at another bond or site than the path. The path's own is -1.39 eV in r²SCAN+rVV10.", "r²SCAN+rVV10": -1.59, "HSE06-D3(BJ)": -1.9, "rev-vdW-DF2": -1.53, "RPBE": -1.46}], "agreement": {"margin": 0.03, "all methods but RPBE": {"on_each_member's_sign": {"agree": 2, "disagree": 0}, "on_each_pair's_order": {"agree": 1, "disagree": 0}}, "all methods": {"on_each_member's_sign": {"agree": 2, "disagree": 0}, "on_each_pair's_order": {"agree": 1, "disagree": 0}}, "HSE06-D3(BJ) against r²SCAN+rVV10": {"on_each_member's_sign": {"agree": 2, "disagree": 0}, "on_each_pair's_order": {"agree": 1, "disagree": 0}, "mean_difference": -0.27, "mean_absolute_difference_as_percent_of_the_mean_size": 17.9, "mean_absolute_difference_in_changes_between_members_as_percent_of_their_mean_size": 50.0}, "rev-vdW-DF2 against r²SCAN+rVV10": {"on_each_member's_sign": {"agree": 2, "disagree": 0}, "on_each_pair's_order": {"agree": 1, "disagree": 0}, "mean_difference": 0.055, "mean_absolute_difference_as_percent_of_the_mean_size": 3.6, "mean_absolute_difference_in_changes_between_members_as_percent_of_their_mean_size": 6.2}, "RPBE against r²SCAN+rVV10": {"on_each_member's_sign": {"agree": 2, "disagree": 0}, "on_each_pair's_order": {"agree": 1, "disagree": 0}, "mean_difference": 0.095, "mean_absolute_difference_as_percent_of_the_mean_size": 6.3, "mean_absolute_difference_in_changes_between_members_as_percent_of_their_mean_size": 43.8}}}]}